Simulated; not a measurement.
{"formula": "MgZnO2", "space_group": "I-42d", "property": "second-order optical susceptibility", "method": {"name": "r²SCAN perturbation theory to third order, for the electrons at low frequency with the ions held", "program": "The DFT code, with our own scripts for the figures over directions", "known_error": "In our tests on 17 crystals with gaps over 1.5 eV in r²SCAN, a main entry was typically 15% from the one measured with infrared light and at worst 3 times it, in NaNO₂, and small entries were far rougher."}, "notes": ["The response has local fields but no excitons, and keeps r²SCAN's own gap, which is about 2.6 eV on its k-mesh, though a mesh can miss the band edges.", "d is half of χ⁽²⁾, in Voigt's notation with x, y and z along a, b and c. Symmetry, and Kleinman's at low frequency, gives the entries that aren't listed, and all change sign in the inverted crystal.", "A powder's d is Kurtz and Perry's root mean square over orientations, which ignores phase matching. The largest d is a size, without its sign.", "A direction in square brackets is a lattice vector's.", "r²SCAN can make the gap of an oxide of Zn far too narrow and the electrons' response too large, as in our tests it made ZnO's d₃₃ three times what Zu et al. (arXiv:2304.14532) measured.", "The remaining notes are on the crystal's structure and ground state.", "The gap in r²SCAN is typically 20 to 30% too narrow, by our tests."], "caution": "The crystal's structure or ground state is in some doubt; see the notes after the results.", "values": {"powder_d_pm_per_V": 2.55, "largest_d_with_pump_and_harmonic_polarised_alike_pm_per_V": 3.48, "light_polarised_for_that_d": "along [221]", "d_pm_per_V": {"d14": -3.01}, "refractive_indices_for_light_polarised": {"across c": 1.846, "along c": 1.858}, "miller_ratio_pm_per_V": 0.179}, "structure": {"cell": {"a": 4.541, "c": 9.161}, "sites": [["Mg", "4a", 0, 0, 0], ["Zn", "4b", 0, 0, 0.5], ["O", "8d", 0.2472, 0.25, 0.125]], "relaxed_in": "r²SCAN", "starting_structure": "a calculated one from the Alexandria database"}, "ground_state": {"method": "r²SCAN", "program": "dft", "energy_above_hull_meV_per_atom": 69, "magnetic_order": "none"}, "notes_on_the_results": {"notes": ["Miller's ratio is the powder's d over the cube of the mean linear susceptibility. The run bounds its own numerical error at 0.02 pm/V in an entry of d.", "The remaining notes are on the crystal's structure and ground state.", "Another structure of this formula, one from the Materials Project in space group R-3m, lies 19 meV per atom below the crystal."]}, "run_times": {"this_property": ["r²SCAN DFPT Raman tensors and χ⁽²⁾ with their ground state (8 atoms, 5×5×5 k-mesh, 7×7×7 k-mesh for the density and further k-points of its own for the field's response): 27 s on 16 vCPUs (AMD EPYC)."]}}